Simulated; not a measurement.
{"material": "amorphous Si₁O₀.₄₄N₁.₀₄ on GaP", "family": "amorphous insulators on silicon, germanium and other cubic channels", "design": {"channel": "GaP", "host": "Si", "guest": null, "share": 0.4, "nitrogen": 0.7}, "what": "one periodic stack of amorphous Si₁O₀.₄₄N₁.₀₄ and GaP(001), with two interfaces", "formula": "Ga48N70O29P40Si61", "method": "A stack is periodic, with two abrupt interfaces on GaP(001), and has no native oxide, interlayer, hydrogen or fixed charge. Both of the channel's faces end in Ga. The insulator has just enough extra anions to take the electrons of the faces' cut bonds. The insulator was melted and quenched between the faces by the learned potential PET-MAD, with every mass set to 25 u, under restraints that keep the channel whole, its back bonds free of anions, the anions apart and the film unpolarised. Then r²SCAN relaxed it for up to about eight steps at one k-point, with the channel's inner planes held, and lined up the two sides by the potentials at their atoms. The insulator's edges are medians over 5 cells of the glass alone, which PET-MAD quenched and r²SCAN relaxed. They are from PBE0 with 1/ε∞ of exact exchange, in one snapshot of PET-MAD's zero-point and 300 K vibrations. The channel's edges are HSE06's at r²SCAN's lattice, with the valence edge raised as spin–orbit coupling raises r²SCAN's. The code is our DFT code, but for the channel's lattice and spin–orbit shift and the glass's ε∞, which are VASP's.", "check_against_measurements": {"summary": "This method failed its check, against internal photoemission from one group on 12 channels and photoemission from seven groups on silicon. Between channels, a change in the insulator's conduction edge over the channel's valence edge was 0.68 eV off (root mean square), where 0.5 was allowed and predicting no change gives 0.70. A change of insulator was 0.69 eV off for electrons, against 0.64, and 0.87 for holes, against 0.92. Without silica, both were about twice as far off as predicting no change. Against internal photoemission, the conduction edges of insulators other than silica lay 0.5 eV too low on silicon, on average, and 0.5 eV too high on germanium. Barriers for holes were 0.7 eV too high on average, and Al₂O₃'s and HfO₂'s on silicon 0.9 to 2.3 eV too high. Nine of the alloy channels weren't compared, SiGe among them. The channel's gap, which the barrier for electrons subtracts, is unchecked, as are the density, the permittivity and the bonds.", "properties": {}}, "caveats": ["The potential feels no long-range field, and it sets where the ions near the interface end up, and so the interface's dipole. Melting eight pairs again in r²SCAN moved their mean barriers by up to 0.7 eV, and the standard errors leave that out.", "A stack has a gap if r²SCAN gives it over 0.3 eV at its one k-point. The others are averaged in, and the mean is unsound if they are the majority.", "By our own rule, a cell is partly crystallised if its cations' strongest Bragg peak is over half a perfect crystal's. Glassy ones have 0.15 to 0.4 of it, and some lie between.", "The hybrid's gaps of these glasses can miss those of real films by about 2 eV either way. Silica's is 9.9 eV against a measured 8.9 (Afanas'ev and Stesmans, 2000)."], "this_stack": {"electron_barrier_ev": 2.286, "hole_barrier_ev": 1.265, "r2scan_gap_at_one_k_point_ev": 1.224}, "mean_of_all_stacks": {"electron_barrier_ev": 2.337, "hole_barrier_ev": 1.214, "percent_with_a_gap": 70.0}, "partly_crystallised": false, "strongest_bragg_peak_of_the_cations": 0.262, "mean_atom_of_the_channel_faces": {"bonds_to_insulator_anions": 1.688, "bonds_to_insulator_cations": 0.062, "bonds_along_the_face": 0.0, "share_with_under_four_bonds": 0.312}, "largest_force_left_ev_angstrom": 0.112, "quench_ps": 13.8, "structure_from_learned_potential": {"lattice_angstrom": [[10.9, 0.0, 0.0], [0.0, 10.9, 0.0], [0.0, 0.0, 33.378]], "sites_fractional": [["Ga", 0.0123, 0.0126, 0.4061], ["Ga", 0.2611, 0.2811, 0.4235], ["Ga", 0.0402, 0.5279, 0.4156], ["Ga", 0.2469, 0.7321, 0.3984], ["Ga", 0.5153, 0.0076, 0.4128], ["Ga", 0.7212, 0.229, 0.4135], ["Ga", 0.5, 0.5008, 0.3975], ["Ga", 0.7186, 0.7088, 0.3953], ["P", 0.1297, 0.3753, 0.3717], ["P", 0.3719, 0.1309, 0.3757], ["P", 0.1272, 0.8794, 0.3675], ["P", 0.381, 0.6288, 0.3583], ["P", 0.6269, 0.3616, 0.366], ["P", 0.8732, 0.1312, 0.3714], ["P", 0.627, 0.8795, 0.3675], ["P", 0.8897, 0.6203, 0.3691], ["Ga", 0.0047, 0.2556, 0.3287], ["Ga", 0.2573, 0.01, 0.3284], ["Ga", 0.9983, 0.7504, 0.326], ["Ga", 0.2454, 0.4929, 0.326], ["Ga", 0.493, 0.2436, 0.3277], ["Ga", 0.7535, 0.0027, 0.327], ["Ga", 0.5067, 0.7589, 0.3235], ["Ga", 0.7546, 0.4958, 0.3276], ["P", 0.125, 0.125, 0.2857], ["P", 0.375, 0.375, 0.2857], ["P", 0.125, 0.625, 0.2857], ["P", 0.375, 0.875, 0.2857], ["P", 0.625, 0.125, 0.2857], ["P", 0.875, 0.375, 0.2857], ["P", 0.625, 0.625, 0.2857], ["P", 0.875, 0.875, 0.2857], ["Ga", 0.0, 0.0, 0.2449], ["Ga", 0.25, 0.25, 0.2449], ["Ga", 0.0, 0.5, 0.2449], ["Ga", 0.25, 0.75, 0.2449], ["Ga", 0.5, 0.0, 0.2449], ["Ga", 0.75, 0.25, 0.2449], ["Ga", 0.5, 0.5, 0.2449], ["Ga", 0.75, 0.75, 0.2449], ["P", 0.125, 0.375, 0.2041], ["P", 0.375, 0.125, 0.2041], ["P", 0.125, 0.875, 0.2041], ["P", 0.375, 0.625, 0.2041], ["P", 0.625, 0.375, 0.2041], ["P", 0.875, 0.125, 0.2041], ["P", 0.625, 0.875, 0.2041], ["P", 0.875, 0.625, 0.2041], ["Ga", 0.0, 0.25, 0.1633], ["Ga", 0.25, 0.0, 0.1633], ["Ga", 0.0, 0.75, 0.1633], ["Ga", 0.25, 0.5, 0.1633], ["Ga", 0.5, 0.25, 0.1633], ["Ga", 0.75, 0.0, 0.1633], ["Ga", 0.5, 0.75, 0.1633], ["Ga", 0.75, 0.5, 0.1633], ["P", 0.125, 0.125, 0.1225], ["P", 0.375, 0.375, 0.1225], ["P", 0.125, 0.625, 0.1225], ["P", 0.375, 0.875, 0.1225], ["P", 0.625, 0.125, 0.1225], ["P", 0.875, 0.375, 0.1225], ["P", 0.625, 0.625, 0.1225], ["P", 0.875, 0.875, 0.1225], ["Ga", 0.0031, 0.9942, 0.0815], ["Ga", 0.2557, 0.2475, 0.0819], ["Ga", 0.0048, 0.5063, 0.0804], ["Ga", 0.2459, 0.749, 0.0779], ["Ga", 0.5015, 0.9985, 0.0827], ["Ga", 0.7532, 0.2479, 0.0832], ["Ga", 0.5035, 0.5028, 0.0806], ["Ga", 0.752, 0.7448, 0.0804], ["P", 0.1444, 0.3883, 0.0434], ["P", 0.385, 0.1231, 0.0412], ["P", 0.1162, 0.8726, 0.0342], ["P", 0.3796, 0.6189, 0.0353], ["P", 0.6373, 0.3772, 0.0408], ["P", 0.8819, 0.1279, 0.0448], ["P", 0.6346, 0.8825, 0.0414], ["P", 0.8786, 0.6291, 0.0351], ["Ga", 0.0113, 0.2609, 0.0092], ["Ga", 0.2205, 0.0399, 0.0032], ["Ga", 0.9589, 0.7813, 0.9866], ["Ga", 0.2932, 0.4498, 0.9921], ["Ga", 0.5294, 0.2383, 0.0017], ["Ga", 0.7555, 0.0218, 0.0004], ["Ga", 0.4839, 0.7827, 0.0064], ["Ga", 0.8008, 0.4537, 0.0016], ["N", 0.4349, 0.9878, 0.5949], ["O", 0.1796, 0.2089, 0.8329], ["O", 0.0568, 0.2091, 0.7672], ["Si", 0.5577, 0.5395, 0.5978], ["N", 0.1749, 0.6271, 0.4336], ["Si", 0.0681, 0.1456, 0.4905], ["N", 0.8181, 0.7923, 0.7347], ["N", 0.3692, 0.4327, 0.4338], ["N", 0.4392, 0.8706, 0.9607], ["Si", 0.5262, 0.1636, 0.8454], ["Si", 0.7085, 0.7931, 0.6193], ["N", 0.6864, 0.2988, 0.6703], ["N", 0.4209, 0.3387, 0.9672], ["Si", 0.7924, 0.447, 0.7736], ["N", 0.1991, 0.2269, 0.4785], ["Si", 0.7759, 0.5714, 0.8334], ["N", 0.1408, 0.5642, 0.8772], ["N", 0.4404, 0.2327, 0.4773], ["N", 0.3631, 0.8354, 0.5266], ["O", 0.5859, 0.7538, 0.4922], ["N", 0.006, 0.4618, 0.4623], ["N", 0.6484, 0.1402, 0.9734], ["N", 0.4081, 0.2749, 0.5543], ["Si", 0.7018, 0.277, 0.6228], ["N", 0.0084, 0.6018, 0.7389], ["N", 0.9235, 0.1906, 0.8363], ["N", 0.8983, 0.597, 0.8633], ["N", 0.5199, 0.1875, 0.8996], ["Si", 0.9115, 0.3718, 0.4825], ["Si", 0.2514, 0.5503, 0.8402], ["Si", 0.1401, 0.6282, 0.9254], ["O", 0.4575, 0.5659, 0.5629], ["N", 0.0808, 0.8184, 0.5239], ["Si", 0.5588, 0.6224, 0.4688], ["N", 0.6596, 0.4313, 0.7478], ["Si", 0.0126, 0.4901, 0.8604], ["Si", 0.3289, 0.9055, 0.7035], ["N", 0.0186, 0.1714, 0.9161], ["N", 0.1642, 0.4165, 0.7409], ["N", 0.561, 0.6797, 0.7341], ["O", 0.7929, 0.7679, 0.9049], ["N", 0.3674, 0.2844, 0.6431], ["Si", 0.9189, 0.7155, 0.7614], ["N", 0.2085, 0.1717, 0.6036], ["N", 0.658, 0.8026, 0.6678], ["Si", 0.4172, 0.9729, 0.5442], ["Si", 0.9226, 0.1139, 0.8815], ["O", 0.8544, 0.7539, 0.6222], ["N", 0.1432, 0.1853, 0.985], ["N", 0.7649, 0.4013, 0.8239], ["N", 0.4087, 0.8822, 0.8848], ["Si", 0.2505, 0.1733, 0.656], ["Si", 0.5332, 0.8578, 0.9189], ["N", 0.4872, 0.8168, 0.8049], ["Si", 0.3203, 0.2485, 0.8155], ["Si", 0.7166, 0.7188, 0.708], ["N", 0.7997, 0.586, 0.6818], ["Si", 0.6911, 0.381, 0.4971], ["Si", 0.0976, 0.5163, 0.7724], ["Si", 0.1838, 0.0565, 0.568], ["O", 0.3004, 0.2247, 0.7667], ["N", 0.6322, 0.1078, 0.4415], ["N", 0.6721, 0.9162, 0.5894], ["Si", 0.4633, 0.8004, 0.7539], ["O", 0.8776, 0.5149, 0.5999], ["N", 0.2475, 0.8501, 0.8292], ["N", 0.3914, 0.8313, 0.6595], ["O", 0.6738, 0.1525, 0.8356], ["Si", 0.6145, 0.3647, 0.7057], ["N", 0.0405, 0.4214, 0.8138], ["Si", 0.6988, 0.9465, 0.5397], ["Si", 0.9217, 0.5134, 0.7068], ["O", 0.5747, 0.0221, 0.6582], ["Si", 0.3903, 0.9264, 0.8315], ["Si", 0.1757, 0.2602, 0.7429], ["N", 0.8198, 0.4242, 0.5231], ["O", 0.2561, 0.4885, 0.669], ["N", 0.8997, 0.3458, 0.9729], ["Si", 0.2124, 0.8006, 0.5484], ["Si", 0.5061, 0.6724, 0.8256], ["O", 0.5312, 0.4644, 0.8817], ["Si", 0.8035, 0.9059, 0.9198], ["N", 0.6242, 0.6032, 0.4238], ["N", 0.2891, 0.8148, 0.7458], ["N", 0.8332, 0.9406, 0.5206], ["Si", 0.3913, 0.4266, 0.6658], ["N", 0.0571, 0.0709, 0.5369], ["Si", 0.5756, 0.0298, 0.6105], ["Si", 0.2885, 0.5589, 0.4598], ["O", 0.8834, 0.3989, 0.7379], ["N", 0.6418, 0.4011, 0.5852], ["N", 0.1933, 0.6173, 0.7968], ["Si", 0.6135, 0.5874, 0.897], ["Si", 0.9165, 0.2938, 0.9264], ["O", 0.4756, 0.5075, 0.6363], ["Si", 0.3074, 0.8878, 0.9334], ["Si", 0.4648, 0.4313, 0.836], ["Si", 0.1608, 0.1492, 0.9367], ["N", 0.991, 0.6647, 0.9408], ["O", 0.0361, 0.799, 0.7811], ["N", 0.2259, 0.7622, 0.9167], ["N", 0.3746, 0.6439, 0.8556], ["Si", 0.4303, 0.395, 0.4812], ["O", 0.0143, 0.4549, 0.6733], ["O", 0.8342, 0.2851, 0.599], ["N", 0.654, 0.9636, 0.9127], ["N", 0.8212, 0.5981, 0.7863], ["O", 0.5584, 0.707, 0.9208], ["O", 0.8905, 0.9719, 0.8852], ["O", 0.77, 0.3455, 0.4556], ["Si", 0.5631, 0.2704, 0.5618], ["N", 0.4099, 0.0764, 0.8277], ["O", 0.0476, 0.0344, 0.4574], ["N", 0.8536, 0.9131, 0.9676], ["O", 0.4313, 0.9116, 0.4496], ["O", 0.2317, 0.6556, 0.5599], ["N", 0.2101, 0.9101, 0.5893], ["N", 0.3091, 0.4087, 0.8349], ["Si", 0.5739, 0.1418, 0.4871], ["N", 0.7892, 0.2101, 0.8994], ["Si", 0.5345, 0.5293, 0.7488], ["Si", 0.4044, 0.2599, 0.9254], ["N", 0.5618, 0.013, 0.5211], ["Si", 0.5344, 0.8892, 0.6773], ["N", 0.4805, 0.924, 0.7235], ["O", 0.9457, 0.2291, 0.4892], ["O", 0.7406, 0.5496, 0.9223], ["Si", 0.2963, 0.7687, 0.8714], ["N", 0.4943, 0.54, 0.7979], ["Si", 0.7795, 0.2569, 0.845], ["Si", 0.1472, 0.4116, 0.6903], ["N", 0.2729, 0.0217, 0.6688], ["N", 0.4715, 0.4275, 0.71], ["O", 0.2549, 0.4295, 0.5839], ["N", 0.3006, 0.0689, 0.5318], ["N", 0.4045, 0.6644, 0.4624], ["N", 0.6161, 0.1723, 0.5974], ["N", 0.3098, 0.4756, 0.5046], ["Si", 0.1858, 0.7749, 0.7862], ["Si", 0.8088, 0.4115, 0.5734], ["N", 0.6462, 0.6455, 0.8503], ["O", 0.2115, 0.536, 0.9544], ["N", 0.6689, 0.6428, 0.606], ["Si", 0.9843, 0.9306, 0.5268], ["Si", 0.3101, 0.2935, 0.5948], ["Si", 0.05, 0.2571, 0.8137], ["Si", 0.4381, 0.8042, 0.4832], ["Si", 0.323, 0.2032, 0.5096], ["Si", 0.3217, 0.9305, 0.6268], ["N", 0.6431, 0.2474, 0.5179], ["O", 0.9629, 0.3921, 0.8934], ["N", 0.5672, 0.4726, 0.4894], ["N", 0.4822, 0.2869, 0.8201], ["Si", 0.312, 0.5331, 0.5536], ["N", 0.1682, 0.251, 0.6911], ["Si", 0.8118, 0.6105, 0.6303], ["N", 0.2279, 0.01, 0.9439], ["Si", 0.8658, 0.6417, 0.9111], ["Si", 0.6489, 0.1264, 0.9237], ["O", 0.2678, 0.2306, 0.9108]]}, "structure_after_r2scan": {"lattice_angstrom": [[10.9, 0.0, 0.0], [0.0, 10.9, 0.0], [0.0, 0.0, 33.378]], "sites_fractional": [["Ga", 0.007, 0.0094, 0.4053], ["Ga", 0.2542, 0.2795, 0.4232], ["Ga", 0.0319, 0.5275, 0.417], ["Ga", 0.2448, 0.7315, 0.3998], ["Ga", 0.5105, 0.0054, 0.4128], ["Ga", 0.7178, 0.2254, 0.4137], ["Ga", 0.4962, 0.4983, 0.3977], ["Ga", 0.7143, 0.709, 0.3963], ["P", 0.1257, 0.3772, 0.372], ["P", 0.3691, 0.1305, 0.3757], ["P", 0.1259, 0.8781, 0.3674], ["P", 0.3791, 0.6291, 0.3589], ["P", 0.6248, 0.3606, 0.3664], ["P", 0.8708, 0.1319, 0.3712], ["P", 0.6247, 0.8797, 0.3678], ["P", 0.8864, 0.6209, 0.3698], ["Ga", 0.005, 0.256, 0.3286], ["Ga", 0.2565, 0.0092, 0.3284], ["Ga", 0.9973, 0.7487, 0.3262], ["Ga", 0.2448, 0.4928, 0.3262], ["Ga", 0.4919, 0.2424, 0.3276], ["Ga", 0.7526, 0.0018, 0.3269], ["Ga", 0.5057, 0.7577, 0.3237], ["Ga", 0.7529, 0.4955, 0.3279], ["P", 0.125, 0.125, 0.2857], ["P", 0.375, 0.375, 0.2857], ["P", 0.125, 0.625, 0.2857], ["P", 0.375, 0.875, 0.2857], ["P", 0.625, 0.125, 0.2857], ["P", 0.875, 0.375, 0.2857], ["P", 0.625, 0.625, 0.2857], ["P", 0.875, 0.875, 0.2857], ["Ga", 0.0, 0.0, 0.2449], ["Ga", 0.25, 0.25, 0.2449], ["Ga", 0.0, 0.5, 0.2449], ["Ga", 0.25, 0.75, 0.2449], ["Ga", 0.5, 0.0, 0.2449], ["Ga", 0.75, 0.25, 0.2449], ["Ga", 0.5, 0.5, 0.2449], ["Ga", 0.75, 0.75, 0.2449], ["P", 0.125, 0.375, 0.2041], ["P", 0.375, 0.125, 0.2041], ["P", 0.125, 0.875, 0.2041], ["P", 0.375, 0.625, 0.2041], ["P", 0.625, 0.375, 0.2041], ["P", 0.875, 0.125, 0.2041], ["P", 0.625, 0.875, 0.2041], ["P", 0.875, 0.625, 0.2041], ["Ga", 0.0, 0.25, 0.1633], ["Ga", 0.25, 0.0, 0.1633], ["Ga", 0.0, 0.75, 0.1633], ["Ga", 0.25, 0.5, 0.1633], ["Ga", 0.5, 0.25, 0.1633], ["Ga", 0.75, 0.0, 0.1633], ["Ga", 0.5, 0.75, 0.1633], ["Ga", 0.75, 0.5, 0.1633], ["P", 0.125, 0.125, 0.1225], ["P", 0.375, 0.375, 0.1225], ["P", 0.125, 0.625, 0.1225], ["P", 0.375, 0.875, 0.1225], ["P", 0.625, 0.125, 0.1225], ["P", 0.875, 0.375, 0.1225], ["P", 0.625, 0.625, 0.1225], ["P", 0.875, 0.875, 0.1225], ["Ga", 0.0015, 0.9946, 0.081], ["Ga", 0.2523, 0.2492, 0.0816], ["Ga", 0.0023, 0.508, 0.0804], ["Ga", 0.2441, 0.7482, 0.0775], ["Ga", 0.4987, 0.9998, 0.0824], ["Ga", 0.7507, 0.2493, 0.083], ["Ga", 0.5013, 0.504, 0.0805], ["Ga", 0.7491, 0.7463, 0.0803], ["P", 0.1372, 0.387, 0.0432], ["P", 0.3788, 0.1225, 0.041], ["P", 0.1116, 0.8704, 0.0336], ["P", 0.3736, 0.6151, 0.0353], ["P", 0.6307, 0.376, 0.0407], ["P", 0.8754, 0.1253, 0.0445], ["P", 0.6273, 0.8804, 0.0411], ["P", 0.8736, 0.628, 0.0353], ["Ga", 0.0032, 0.259, 0.0089], ["Ga", 0.2147, 0.0384, 0.003], ["Ga", 0.9488, 0.7781, 0.9858], ["Ga", 0.2835, 0.4459, 0.9914], ["Ga", 0.5212, 0.2373, 0.0012], ["Ga", 0.7461, 0.0189, 0.0002], ["Ga", 0.4735, 0.7809, 0.0062], ["Ga", 0.7931, 0.453, 0.0017], ["N", 0.4256, 0.9781, 0.5939], ["O", 0.1649, 0.2017, 0.8333], ["O", 0.044, 0.2032, 0.7671], ["Si", 0.547, 0.5334, 0.5974], ["N", 0.1691, 0.6247, 0.4336], ["Si", 0.0591, 0.1416, 0.4897], ["N", 0.8026, 0.7854, 0.7345], ["N", 0.3644, 0.4289, 0.4335], ["N", 0.4244, 0.8662, 0.9606], ["Si", 0.5117, 0.1564, 0.8453], ["Si", 0.6975, 0.788, 0.6185], ["N", 0.6752, 0.2908, 0.6707], ["N", 0.4091, 0.3348, 0.9673], ["Si", 0.7779, 0.4418, 0.7731], ["N", 0.1916, 0.2211, 0.4777], ["Si", 0.7613, 0.5658, 0.8331], ["N", 0.1263, 0.5594, 0.8772], ["N", 0.4332, 0.2288, 0.4773], ["N", 0.3525, 0.8314, 0.5252], ["O", 0.577, 0.7513, 0.4923], ["N", 0.0045, 0.4585, 0.4639], ["N", 0.638, 0.1363, 0.9738], ["N", 0.3978, 0.2698, 0.5537], ["Si", 0.6891, 0.271, 0.623], ["N", 0.9934, 0.5956, 0.7383], ["N", 0.9097, 0.1861, 0.8366], ["N", 0.8823, 0.5894, 0.8637], ["N", 0.5057, 0.1807, 0.8999], ["Si", 0.9046, 0.3695, 0.4824], ["Si", 0.236, 0.5433, 0.8397], ["Si", 0.126, 0.6239, 0.9252], ["O", 0.4459, 0.5588, 0.563], ["N", 0.0712, 0.8128, 0.5223], ["Si", 0.5535, 0.6195, 0.4686], ["N", 0.6449, 0.4267, 0.7477], ["Si", 0.998, 0.484, 0.8603], ["Si", 0.3159, 0.8995, 0.7025], ["N", 0.0035, 0.1655, 0.9172], ["N", 0.1496, 0.4104, 0.7406], ["N", 0.5468, 0.674, 0.7344], ["O", 0.7788, 0.7623, 0.9058], ["N", 0.3541, 0.2803, 0.6424], ["Si", 0.9044, 0.709, 0.7605], ["N", 0.1983, 0.166, 0.6026], ["N", 0.6452, 0.7957, 0.6671], ["Si", 0.4076, 0.9678, 0.5432], ["Si", 0.9084, 0.11, 0.8817], ["O", 0.8432, 0.748, 0.6222], ["N", 0.1359, 0.1836, 0.9853], ["N", 0.7509, 0.3947, 0.8236], ["N", 0.3932, 0.8752, 0.8847], ["Si", 0.2388, 0.1676, 0.6549], ["Si", 0.5183, 0.8514, 0.919], ["N", 0.4714, 0.811, 0.8046], ["Si", 0.3058, 0.2418, 0.8158], ["Si", 0.703, 0.7112, 0.7071], ["N", 0.7864, 0.5794, 0.6812], ["Si", 0.6843, 0.3777, 0.4974], ["Si", 0.0824, 0.5102, 0.7719], ["Si", 0.1729, 0.0508, 0.567], ["O", 0.286, 0.2185, 0.7669], ["N", 0.6272, 0.1053, 0.4416], ["N", 0.6645, 0.9119, 0.5885], ["Si", 0.4491, 0.7945, 0.7532], ["O", 0.8669, 0.5074, 0.6008], ["N", 0.2316, 0.8438, 0.8289], ["N", 0.3779, 0.8252, 0.659], ["O", 0.6597, 0.1449, 0.8361], ["Si", 0.6023, 0.3613, 0.705], ["N", 0.0271, 0.4151, 0.814], ["Si", 0.6896, 0.9422, 0.5386], ["Si", 0.9081, 0.506, 0.706], ["O", 0.5624, 0.0144, 0.6573], ["Si", 0.3745, 0.9193, 0.8309], ["Si", 0.1626, 0.2544, 0.7424], ["N", 0.8126, 0.4194, 0.5237], ["O", 0.2436, 0.4841, 0.6687], ["N", 0.8877, 0.3416, 0.9734], ["Si", 0.2024, 0.7959, 0.547], ["Si", 0.4904, 0.6663, 0.8252], ["O", 0.5156, 0.4601, 0.8819], ["Si", 0.7894, 0.9005, 0.92], ["N", 0.6217, 0.5999, 0.4242], ["N", 0.2756, 0.8116, 0.7458], ["N", 0.8236, 0.9312, 0.5192], ["Si", 0.3788, 0.4218, 0.6651], ["N", 0.047, 0.065, 0.5358], ["Si", 0.5649, 0.0229, 0.6096], ["Si", 0.2824, 0.5541, 0.459], ["O", 0.8693, 0.3938, 0.7377], ["N", 0.6319, 0.3953, 0.5856], ["N", 0.1777, 0.6114, 0.7964], ["Si", 0.5985, 0.5823, 0.8967], ["Si", 0.9027, 0.2891, 0.9267], ["O", 0.4667, 0.5016, 0.6363], ["Si", 0.2936, 0.8839, 0.9322], ["Si", 0.4495, 0.4252, 0.8358], ["Si", 0.1484, 0.1458, 0.9367], ["N", 0.9765, 0.6585, 0.9409], ["O", 0.0205, 0.7918, 0.7809], ["N", 0.2097, 0.7585, 0.9165], ["N", 0.3586, 0.6377, 0.8554], ["Si", 0.4238, 0.3911, 0.481], ["O", 0.0018, 0.447, 0.6731], ["O", 0.8232, 0.2786, 0.5997], ["N", 0.6396, 0.9578, 0.9139], ["N", 0.8089, 0.5921, 0.7865], ["O", 0.5429, 0.7005, 0.9212], ["O", 0.8749, 0.9684, 0.8857], ["O", 0.7647, 0.3449, 0.4558], ["Si", 0.553, 0.2651, 0.5612], ["N", 0.3944, 0.0697, 0.8281], ["O", 0.0363, 0.0304, 0.4571], ["N", 0.8413, 0.9076, 0.9678], ["O", 0.4233, 0.9072, 0.4484], ["O", 0.223, 0.6517, 0.5591], ["N", 0.1989, 0.9044, 0.5881], ["N", 0.294, 0.4017, 0.8355], ["Si", 0.5666, 0.139, 0.4868], ["N", 0.7759, 0.2062, 0.8997], ["Si", 0.5188, 0.5234, 0.7484], ["Si", 0.3913, 0.2569, 0.9251], ["N", 0.5528, 0.0095, 0.5205], ["Si", 0.5218, 0.8825, 0.6766], ["N", 0.467, 0.9177, 0.7227], ["O", 0.938, 0.2266, 0.4891], ["O", 0.7246, 0.5448, 0.9228], ["Si", 0.2789, 0.7615, 0.8709], ["N", 0.4784, 0.5336, 0.7977], ["Si", 0.7648, 0.2505, 0.8445], ["Si", 0.1355, 0.4058, 0.6898], ["N", 0.2612, 0.0162, 0.6677], ["N", 0.458, 0.4222, 0.7097], ["O", 0.2431, 0.4241, 0.5828], ["N", 0.291, 0.0645, 0.5315], ["N", 0.3986, 0.6601, 0.4614], ["N", 0.6028, 0.167, 0.5974], ["N", 0.3023, 0.4718, 0.5039], ["Si", 0.1706, 0.7688, 0.7856], ["Si", 0.7995, 0.4045, 0.5738], ["N", 0.6314, 0.6402, 0.8502], ["O", 0.1979, 0.537, 0.9559], ["N", 0.6578, 0.6378, 0.6051], ["Si", 0.9749, 0.9253, 0.525], ["Si", 0.299, 0.2887, 0.594], ["Si", 0.0364, 0.2509, 0.8134], ["Si", 0.4295, 0.8, 0.4822], ["Si", 0.3148, 0.1979, 0.509], ["Si", 0.3105, 0.9242, 0.6254], ["N", 0.6353, 0.2438, 0.5179], ["O", 0.9524, 0.3889, 0.895], ["N", 0.5605, 0.4698, 0.4896], ["N", 0.4673, 0.2803, 0.8209], ["Si", 0.3008, 0.528, 0.5525], ["N", 0.1585, 0.2453, 0.6907], ["Si", 0.7997, 0.6048, 0.6297], ["N", 0.217, 0.0073, 0.9439], ["Si", 0.8509, 0.6355, 0.9112], ["Si", 0.6351, 0.121, 0.9239], ["O", 0.2535, 0.2294, 0.9114]]}, "definitions": "The barrier for holes is the channel's valence edge less the insulator's, and that for electrons is the insulator's conduction edge less the channel's. By our own rule, the glass's valence edge passes over one filled level for every 20 anions, which in oxides usually puts it 0.2 to 0.7 eV under the highest, and with nitrogen can put it further. Its conduction edge passes over up to as many empty levels that are spread over fewer than ten atoms.", "run_times": ["r²SCAN and HSE06 on the channel's crystal in our DFT code (8 atoms): 15 s on 16 vCPUs (AMD EPYC).", "melt, quench and vibrations of the glass with PET-MAD, 6 runs (129 atoms): 2,822 to 3,154 s each on 4 vCPUs (AMD EPYC).", "r²SCAN relaxation of the glass in our DFT code, 5 runs (129 atoms): 83 to 142 s each on 16 vCPUs (AMD EPYC, Intel Xeon).", "levels of the glass in our DFT code, once with HSE06 and twice with dielectric-dependent PBE0, 5 runs (129 atoms): 141 to 441 s each on 16 vCPUs (AMD EPYC, Intel Xeon).", "r²SCAN relaxation of the glass in our DFT code, with no result: 363 s on 16 vCPUs (Intel Xeon).", "melt and quench of the insulator on the channel with PET-MAD, 10 runs (248 atoms): 1,281 to 1,720 s each on 16 vCPUs (AMD EPYC).", "r²SCAN relaxation of the stack in our DFT code, 10 runs (248 atoms): 133 to 294 s each on 16 vCPUs (AMD EPYC, Intel Xeon)."]}